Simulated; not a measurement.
{"formula": "La4IrPtAu2", "space_group": "P2/m", "property": "Mössbauer parameters", "of": {"nucleus": "197Au"}, "method": {"name": "r²SCAN", "program": "dft", "known_error": "Those of linear gold(I) were 11 to 38% too small, and those of square-planar gold(III) up to 1.9 mm/s off, most of all where the measured one is near zero."}, "notes": ["Spin–orbit coupling is left out, which can move the gradients at and beside Ir, Pt and Au. In our tests it moved some heavy elements' by next to nothing, and Bi's in Bi₂Se₃ by over half.", "The line was fitted to shifts from −1.47 to +2.45 mm/s, so one outside that range may be further off."], "caution": "Some of these results are doubtful; see the notes after them.", "values": {"sites": {"Au1": {"isomer_shift_mm_per_s": null, "quadrupole_splitting_mm_per_s": 0.37, "Vzz_1e21_V_per_m2": 3.43, "asymmetry": 0.36, "Vzz_axis": "at 49° to its shortest bond (to La)"}, "Au2": {"isomer_shift_mm_per_s": null, "quadrupole_splitting_mm_per_s": 0.33, "Vzz_1e21_V_per_m2": 3.07, "asymmetry": 0.15, "Vzz_axis": "at 50° to its shortest bond (to La)"}}}, "structure": {"cell": {"a": 7.391, "b": 4.272, "c": 7.576, "beta": 109}, "sites": [["La", "2m", 0.2508, 0, 0.7741], ["La", "2n", 0.2348, 0.5, 0.2235], ["Ir", "1a", 0, 0, 0], ["Pt", "1e", 0.5, 0.5, 0], ["Au", "1f", 0, 0.5, 0.5], ["Au", "1g", 0.5, 0, 0.5]], "relaxed_in": "r²SCAN", "starting_structure": "a calculated one from the Alexandria database"}, "ground_state": {"method": "r²SCAN", "program": "dft", "energy_above_hull_meV_per_atom": 32, "magnetic_order": "none"}, "notes_on_the_results": {"notes": ["The parameters are for atoms at rest. Velocities are for the γ ray of 77.3 keV. The splitting has the sign of eQVzz, for the ground level's tabulated quadrupole moment Q of +547 mb (Stone, IAEA, INDC(NDS)-0833, 2021). A site's number counts its element's sites in the structure's order.", "At Au1 the isomer shift comes out as +9.20 mm/s.", "At Au1, a coarser mesh of k-points changes the quadrupole splitting by 0.03 mm/s.", "At Au2 the isomer shift comes out as +8.91 mm/s.", "At Au2, a coarser mesh of k-points changes the quadrupole splitting by 0.02 mm/s.", "By Löwdin's projections in the DFT code, Au1's d orbitals hold 9.62 electrons, and dxy + dx²−y² − (dxz + dyz)/2 − dz² is +0.02, with z along the axis of Vzz; Au2's d orbitals hold 9.65 electrons, and dxy + dx²−y² − (dxz + dyz)/2 − dz² is +0.02, with z along the axis of Vzz. These counts move charge from anions to cations, so they compare only between sites with like neighbours, and to about 0.03 electron. A positive imbalance makes Vzz more positive, but uneven p orbitals, which aren't counted, often outweigh it.", "The isomer shift is against a source in Pt, from the density at the nucleus by a straight line that is fitted to the measured shifts of 12 sites. It misses those by nearly a fifth of their range, so the shift isn't given as a value."]}, "run_times": {"this_property": ["r²SCAN single point with electric field gradients (8 atoms, 1,760 k-points): 60 s on 16 vCPUs (Intel Xeon).", "r²SCAN single point with electric field gradients on a coarser k-mesh as a check (8 atoms, 864 k-points): 1.8 min on 4 vCPUs (Intel Xeon).", "r²SCAN single point (8 atoms, 384 k-points): 19 s on 16 vCPUs (AMD EPYC).", "Together these used 28 vCPU-minutes."]}}